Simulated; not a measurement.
{"formula": "AlWO4", "space_group": "Cmmm", "property": "infrared spectrum", "method": {"name": "PBEsol+U (U = 6.2 eV on W), from the harmonic vibrations at Γ and the Born charges", "program": "dft", "known_error": "In our tests of r²SCAN on 200 measured infrared and Raman lines of 41 crystals, half of the frequencies were within 1.6% and nine in ten within 7%, soft ones worst, but no intensity was compared with a measurement; none of those tests was in PBEsol+U."}, "notes": ["By symmetry, the optical modes are 2Ag + 2B1g + B2g + B3g, seen in Raman spectra alone; and 3B1u + 3B2u + 3B3u, seen in infrared spectra alone.", "The lines are at their harmonic, transverse frequencies. Stability away from Γ wasn't calculated. Only some are described one by one, mostly the strongest. Intensities are areas, averaged over directions and for a mole of the formula as it's written. A relative one has the largest as 100, and is null where symmetry forbids the line. Brackets give the direction of the field that is absorbed. Only the main shares of the kinetic energy are given. A line with no motion named may still stretch bonds.", "The values leave out spin–orbit coupling.", "The remaining notes are on the crystal's structure and ground state.", "A measured crystal that otherwise matches it is reported with a distortion to a lower symmetry, which the calculated one lacks.", "The gap in r²SCAN+U may be too narrow, but a U on Mo or W can also open a gap in a crystal that is really a metal.", "The magnetic orders were compared without spin–orbit coupling, which is strong on W, and can change which is lowest.", "r²SCAN+U can choose the wrong magnetic order, or give one to a crystal that really has none.", "A U can give moments to a compound with one d electron that really has none, as it does the metal SrVO₃, and VO₂, whose ions really pair."], "caution": "Some of these results are doubtful; see the notes after them.", "structure": {"cell": {"a": 6.304, "b": 6.467, "c": 2.961}, "sites": [["Al", "2a", 0, 0, 0], ["W", "2c", 0.5, 0, 0.5], ["O", "4h", 0.1973, 0, 0.5], ["O", "4i", 0, 0.2906, 0]], "relaxed_in": "r²SCAN+U (U = 3 eV on W)", "starting_structure": "a calculated one from the Materials Project"}, "values": {"infrared_active_lines": 9, "strongest_line_cm-1": 229, "its_intensity_km_per_mol": 1595, "total_intensity_km_per_mol": 7107, "highest_polar_longitudinal_frequency_cm-1": 855, "lines": [{"frequency_cm-1": 165, "symmetry": "B1g", "relative_intensity": null, "raman_active": true, "kinetic_energy": "O 100%"}, {"frequency_cm-1": 229, "symmetry": "B3u (∥ a)", "relative_intensity": 100, "raman_active": false, "kinetic_energy": "O 77%"}, {"frequency_cm-1": 316, "symmetry": "B2u (∥ b)", "relative_intensity": 14, "raman_active": false, "kinetic_energy": "O 73%, W 23%"}, {"frequency_cm-1": 383, "symmetry": "B1u (∥ c)", "relative_intensity": 100, "raman_active": false, "kinetic_energy": "Al 53%, O 46%", "motion": "stretches Al–O"}, {"frequency_cm-1": 414, "symmetry": "B3u (∥ a)", "relative_intensity": 26, "raman_active": false, "kinetic_energy": "Al 78%", "motion": "stretches Al–O"}, {"frequency_cm-1": 454, "symmetry": "B2u (∥ b)", "relative_intensity": 37, "raman_active": false, "kinetic_energy": "Al 84%", "motion": "stretches Al–O"}, {"frequency_cm-1": 566, "symmetry": "B3u (∥ a)", "relative_intensity": 76, "raman_active": false, "kinetic_energy": "O 92%", "motion": "stretches W–O"}, {"frequency_cm-1": 571, "symmetry": "B1u (∥ c)", "relative_intensity": 32, "raman_active": false, "kinetic_energy": "O 95%", "motion": "stretches W–O"}, {"frequency_cm-1": 682, "symmetry": "B2u (∥ b)", "relative_intensity": 47, "raman_active": false, "kinetic_energy": "O 92%", "motion": "stretches W–O and Al–O"}, {"frequency_cm-1": 851, "symmetry": "Ag", "relative_intensity": null, "raman_active": true, "kinetic_energy": "O 100%", "motion": "stretches W–O and Al–O"}], "all_absorbing_lines_cm-1": [173, 229, 316, 383, 414, 454, 566, 571, 682], "their_relative_intensities": [13, 100, 14, 100, 26, 37, 76, 32, 47]}, "ground_state": {"method": "r²SCAN+U", "program": "dft", "energy_above_hull_meV_per_atom": 7, "magnetic_order": "antiferromagnetic"}, "notes_on_the_results": {"notes": ["Perturbation theory here doesn't take r²SCAN+U with spin, so the crystal was relaxed again in PBEsol+U, with a U of 6.2 eV on W. These results are for that crystal, and the structure that is given is the one from which it began. The new cell is 0.7% larger, and its gap on the k-mesh is 2.85 eV.", "The second strongest line, at 383 cm⁻¹, is 100% as strong as the strongest, so a small error could make them change places.", "The Born charges, as means over directions and each element's atoms, are 3.81 for Al, 5.77 for W and −2.39 for O.", "The remaining notes are on the crystal's structure and ground state.", "The crystal lies 7 meV per atom above another structure of this formula, a measured one (COD 1544388) in space group C2/m.", "Two compounds that might be among its lowest competing phases, W₈O₂₁ (from the Materials Project, space group Pbam, with 116 atoms in its primitive cell) and W₂₅O₇₃ (from the Materials Project, space group P2/c, with 196 atoms in its primitive cell), went uncalculated, so the energy above the hull may be too low.", "A U works against bonds between atoms of Mo or W, and favours moments in their place: in our tests with r²SCAN, it removed the pairs of MoO₂'s measured structure, and took the real La₂Mo₂O₇ from 9 to 67 meV per atom above the hull. Here such atoms have moments and lie near enough to bond, so those moments, the structure and any gap may be false, and the crystal may seem more stable than it is."]}, "run_times": {"this_property": ["PBEsol+U single point, 5 runs (12 atoms, spin-polarised): from 2 s (45 k-points, light settings) to 8 s (288 k-points) on 4 vCPUs (AMD EPYC), summing to 20 s.", "PBEsol+U search for the lowest filling of the orbitals, 2 runs (12 atoms, 3×3×3 k-mesh, spin-polarised, light settings): 2 to 7 s each on 4 vCPUs (AMD EPYC).", "PBEsol+U relaxation (12 atoms, 72 k-points, spin-polarised, 6 steps): 16 s on 4 vCPUs (AMD EPYC).", "PBEsol+U single point with band energies (12 atoms, 288 k-points, bands at 107 k-points, spin-polarised): 5 s on 16 vCPUs (AMD EPYC).", "PBEsol+U single point with band energies (12 atoms, 288 k-points, bands at 31 k-points, spin-polarised): 9 s on 4 vCPUs (AMD EPYC).", "PBEsol+U DFPT Γ-point phonons, permittivity and Born charges with their ground state (12 atoms, 108 k-points, 192-point k-mesh for the field's response in a reduced basis, spin-polarised): 3.1 min on 16 vCPUs (AMD EPYC).", "Together these used 55 vCPU-minutes."]}}